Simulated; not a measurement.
{"formula": "La2Te4O11", "space_group": "C2/c", "property": "phonon spectrum", "method": {"name": "harmonic phonons by finite displacements in r²SCAN", "program": "The DFT code for the forces and phonopy 4.13 for the interpolation, with our own scripts for the force constants and sums", "known_error": "In our tests of r²SCAN on insulators without moments, the highest optical frequency at Γ, without any longitudinal shift, was typically 1.3% from the measured one (91 crystals) and the entropy at 298 K 1.2% (62), with nine in ten within about 6 and 4%, but one soft polar mode was 30% too low."}, "notes": ["The force constants are from frozen waves at 6 distinct wavevectors, on a superlattice that is at least 10 Å across.", "The LO–TO splitting is from Born charges and ε∞ found by perturbation theory with r²SCAN.", "The optical frequencies at Γ are without the shift of the longitudinal modes.", "The sums over the modes are given whether or not the crystal survives to each temperature, and leave out anharmonicity and thermal expansion.", "An instability between the calculated wavevectors could be missed, as could a weak one to a uniform strain.", "The Debye temperature is that of a Debye spectrum with the same mean frequency, and can lie far from the usual one, which rests on the sound waves.", "The dispersion's lines are in the reciprocal axes of the conventional cell, and run from Γ up to the wave that doubles the primitive cell. A point with * is interpolated, which is least sure for the lowest branches, and can make a real mode imaginary. At ζ = 0 the longitudinal modes have their shift for that direction. Only the lowest and the highest modes are listed, and … stands for the rest.", "Wavevectors q are in the reciprocal axes of the conventional cell.", "The values leave out spin–orbit coupling.", "The remaining notes are on the crystal's structure and ground state.", "The gap in r²SCAN is typically 20 to 30% too narrow, by our tests."], "values": {"has_imaginary_modes": false, "highest_frequency_cm-1": 813, "optical_frequencies_at_gamma_cm-1": [36, 38, 52, 56, 59, 69, 72, 84, 84, 89, 92, 96, 104, 105, 108, 111, 112, 117, 122, 125, 127, 128, 140, 140, 140, 147, 149, 151, 156, 157, 159, 160, 167, 170, 173, 179, 182, 189, 191, 197, 200, 205, 206, 211, 213, 220, 226, 236, 242, 257, 259, 267, 280, 286, 286, 287, 288, 289, 294, 318, 337, 343, 343, 347, 349, 350, 364, 365, 372, 376, 376, 377, 381, 397, 399, 427, 427, 577, 609, 628, 629, 631, 636, 654, 655, 661, 661, 682, 687, 690, 704, 739, 750, 750, 763, 776, 782, 783, 790], "highest_longitudinal_frequency_at_gamma_cm-1": 813, "frequencies_at_zone_boundary_cm-1": {"q = (0, 0, 1/2)": [22, 22, 24, 24, 35, 35, 64, 64, 72, 72, 85, 85, 93, 93, 98, 98, 107, 107, 113, 113, 118, 118, 127, 127, 133, 133, 141, 141, 148, 148, 152, 152, 163, 163, 165, 165, 170, 170, 181, 181, 190, 190, 202, 202, 209, 209, 212, 212, 223, 223, 239, 239, 258, 258, 281, 281, 286, 286, 290, 290, 294, 294, 337, 337, 343, 343, 350, 350, 363, 363, 369, 369, 377, 377, 382, 382, 398, 398, 427, 427, 609, 609, 629, 629, 635, 635, 655, 655, 661, 661, 688, 688, 704, 704, 750, 750, 762, 762, 782, 782, 790, 790], "q = (1/2, 1/2, 1/2)": [38, 49, 50, 59, 65, 66, 67, 79, 80, 85, 90, 91, 96, 96, 99, 100, 106, 107, 110, 112, 113, 115, 120, 123, 126, 129, 130, 136, 137, 146, 147, 156, 157, 164, 167, 167, 173, 176, 177, 183, 188, 198, 199, 199, 204, 205, 215, 220, 226, 226, 233, 238, 246, 248, 258, 260, 276, 279, 290, 295, 298, 302, 317, 330, 340, 345, 349, 350, 352, 362, 362, 370, 375, 376, 387, 391, 396, 404, 409, 417, 574, 577, 640, 640, 644, 647, 652, 666, 668, 672, 679, 687, 718, 725, 742, 743, 747, 749, 791, 793, 797, 801], "q = (1/2, 1/2, 0)": [38, 46, 56, 56, 63, 65, 70, 76, 83, 83, 87, 94, 94, 98, 100, 101, 103, 104, 111, 111, 115, 117, 119, 121, 126, 127, 134, 136, 140, 145, 147, 156, 159, 161, 164, 170, 173, 175, 177, 182, 188, 195, 200, 200, 204, 207, 215, 219, 226, 226, 233, 237, 244, 252, 258, 259, 276, 279, 289, 290, 298, 307, 318, 330, 341, 344, 348, 350, 354, 360, 366, 367, 375, 376, 388, 391, 396, 404, 410, 417, 575, 577, 640, 640, 644, 647, 652, 663, 669, 674, 680, 687, 718, 724, 743, 743, 747, 749, 791, 792, 798, 802], "q = (1, 0, 0)": [39, 45, 55, 61, 61, 64, 71, 71, 77, 79, 86, 91, 93, 96, 97, 99, 107, 108, 109, 113, 113, 118, 120, 125, 125, 127, 133, 134, 139, 144, 145, 150, 155, 158, 159, 162, 162, 167, 173, 186, 188, 192, 195, 203, 218, 219, 221, 230, 234, 238, 239, 244, 246, 248, 264, 265, 267, 280, 294, 305, 309, 321, 323, 327, 328, 344, 344, 356, 359, 361, 376, 379, 380, 381, 382, 386, 414, 418, 421, 424, 573, 574, 637, 637, 638, 639, 656, 660, 662, 671, 688, 721, 723, 736, 748, 752, 756, 763, 774, 776, 779, 780], "q = (1, 0, 1/2)": [42, 42, 59, 59, 66, 66, 68, 68, 74, 74, 90, 90, 96, 96, 101, 101, 106, 106, 111, 111, 114, 114, 121, 121, 130, 130, 135, 135, 138, 138, 147, 147, 155, 155, 160, 160, 168, 168, 177, 177, 191, 191, 200, 200, 216, 216, 226, 226, 235, 235, 241, 241, 249, 249, 264, 264, 273, 273, 298, 298, 316, 316, 324, 324, 334, 334, 352, 352, 361, 361, 378, 378, 380, 380, 385, 385, 416, 416, 423, 423, 573, 573, 637, 637, 639, 639, 657, 657, 666, 666, 700, 700, 741, 741, 744, 744, 761, 761, 774, 774, 780, 780]}, "dispersion_cm-1": {"(ζ, 0, 0)": {"ζ = 0": [0, 0, 0, 36, 38, 52, 56, 64, 69, 72, 84, 84, 89, 92, 101, 104, 105, "…", 763, 776, 782, 783, 790], "ζ = 1/2*": [28, 29, 41, 47, 51, 57, 68, 70, 74, 75, 81, 83, 91, 95, 98, "…", 764, 775, 779, 781, 784], "ζ = 1": [39, 45, 55, 61, 61, 64, 71, 71, 77, 79, 86, 91, 93, 96, 97, "…", 763, 774, 776, 779, 780]}, "(0, ζ, 0)": {"ζ = 0": [0, 0, 0, 36, 38, 52, 56, 59, 69, 72, 84, 84, 89, 92, 96, 104, 105, "…", 766, 776, 783, 790, 813], "ζ = 1/2*": [40, 48, 50, 61, 62, 63, 72, 74, 80, 82, 88, 89, 95, 97, 99, "…", 749, 791, 791, 799, 802], "ζ = 1": [39, 45, 55, 61, 61, 64, 71, 71, 77, 79, 86, 91, 93, 96, 97, "…", 763, 774, 776, 779, 780]}, "(0, 0, ζ)": {"ζ = 0": [0, 0, 0, 36, 38, 52, 56, 69, 72, 72, 84, 84, 89, 92, 100, 104, 105, "…", 763, 782, 783, 789, 790], "ζ = 1/4*": [11, 12, 18, 31, 34, 48, 58, 69, 70, 73, 84, 84, 90, 93, 98, 102, "…", 763, 782, 783, 789, 790], "ζ = 1/2": [22, 22, 24, 24, 35, 35, 64, 64, 72, 72, 85, 85, 93, 93, 98, 98, 107, 107, 113, 113, 118, 118, 127, 127, 133, 133, 141, 141, 148, 148, "…", 704, 704, 750, 750, 762, 762, 782, 782, 790, 790]}}, "density_of_states": {"bin_width_cm-1": 50, "percent_of_modes": [3, 11, 16, 12, 10, 7, 6, 10, 3, 0, 0, 2, 4, 6, 5, 5, 0]}, "mean_frequency_cm-1": 313, "mean_frequency_by_element_cm-1": {"La": 134, "Te": 180, "O": 393}, "debye_temperature_of_the_mean_frequency_K": 600, "widest_gap_cm-1": 142, "branch_groups": [{"branches": 80, "range_cm-1": [0, 431], "kinetic_energy_percent": {"O": 58, "Te": 27, "La": 15}}, {"branches": 18, "range_cm-1": [573, 766], "kinetic_energy_percent": {"O": 91}}, {"branches": 4, "range_cm-1": [774, 813], "kinetic_energy_percent": {"O": 91}}], "zero_point_energy_meV_per_atom": 58.1, "vibrational_free_energy_meV_per_atom": {"50 K": 58, "100 K": 55, "200 K": 42, "298 K": 20, "600 K": -84, "1000 K": -277}, "vibrational_entropy_J_per_K_mol_atoms": {"50 K": 2.6, "100 K": 7.9, "200 K": 17.4, "298 K": 24.8, "600 K": 40.1, "1000 K": 52.3}, "isochoric_heat_capacity_J_per_K_mol_atoms": {"50 K": 4.9, "100 K": 10.6, "200 K": 16.8, "298 K": 20.0, "600 K": 23.3, "1000 K": 24.3}, "isochoric_specific_heat_at_298_K_J_per_g_K": 0.352, "mean_on_site_force_constant_N_per_m": {"La": 185, "Te": 473, "O": 192}, "rms_displacement_along_one_axis_at_298_K_Å": {"La": 0.088, "Te": 0.094, "O": 0.115}, "rms_displacement_along_one_axis_at_0_K_Å": {"La": 0.035, "Te": 0.036, "O": 0.064}, "rms_displacement_by_axis_at_298_K_Å": {"La": {"a": 0.076, "b": 0.089, "c": 0.094}, "Te": {"a": 0.095, "b": 0.093, "c": 0.093}, "O": {"a": 0.107, "b": 0.114, "c": 0.119}}}, "structure": {"cell": {"a": 12.864, "b": 5.318, "c": 16.556, "beta": 105.32}, "sites": [["La", "8f", 0.1184, 0.2453, 0.038], ["Te", "8f", 0.1177, 0.2278, 0.7019], ["Te", "8f", 0.1324, 0.2203, 0.3723], ["O", "4e", 0, 0.651, 0.25], ["O", "8f", 0.0261, 0.0968, 0.6026], ["O", "8f", 0.075, 0.3754, 0.4527], ["O", "8f", 0.1443, 0.4508, 0.1717], ["O", "8f", 0.2066, 0.0389, 0.9411], ["O", "8f", 0.2513, 0.4281, 0.3722]], "relaxed_in": "r²SCAN", "starting_structure": "a measured one from the Crystallography Open Database"}, "ground_state": {"method": "r²SCAN", "program": "dft", "energy_above_hull_meV_per_atom": 0, "magnetic_order": "none"}, "notes_on_the_results": {"notes": ["The zone's boundary is listed only where a wave doubles the cell. The softest mode there has 53% of its kinetic energy on Te, 30% on La and 18% on O."]}, "run_times": {"this_property": ["r²SCAN single point, 233 runs: from 16 s (34 atoms, 40 k-points) to 75 s (68 atoms, 20 k-points) on 16 vCPUs (AMD EPYC), summing to 3.1 h.", "r²SCAN DFPT permittivity and Born charges with their ground state (34 atoms, 25 k-points, further k-points of its own for the field's response): 85 s on 16 vCPUs (Intel Xeon).", "phonopy, phonon spectrum and thermal properties from given force constants (34 atoms): 38 s on 4 vCPUs (Intel Xeon).", "phonopy, phonon density of states from given force constants (34 atoms): 11 s on 4 vCPUs (Intel Xeon).", "phonopy, phonon dispersion from given force constants (34 atoms): 2 s on 4 vCPUs (Intel Xeon).", "Together these used 50 vCPU-hours."]}}